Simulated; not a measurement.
{"formula": "LaY3S4", "space_group": "Cmmm", "property": "plasma frequency and Fermi velocity", "method": {"name": "r²SCAN", "program": "The DFT code and BoltzTraP2 26.3.1", "known_error": "In our tests on 28 metals, its plasma frequencies missed the measured ones by 13% in the median and were mostly too high, most of all in the magnets Fe and FeSn, at 1.7 and 2.6 times the measured."}, "notes": ["BoltzTraP2 interpolated the bands from 3630 irreducible k-points. The sums over the Fermi surface are at 300 K, without spin–orbit coupling. The plasma frequency is Drude's, unscreened. All electrons are taken to have one mean free path λ, which isn't calculated. Correlations that make electrons heavier are left out."], "structure": {"cell": {"a": 7.982, "b": 11.243, "c": 3.957}, "sites": [["La", "2a", 0, 0, 0], ["Y", "2b", 0.5, 0, 0], ["Y", "4f", 0.25, 0.25, 0.5], ["S", "4h", 0.2637, 0, 0.5], ["S", "4i", 0, 0.2567, 0]], "relaxed_in": "r²SCAN", "starting_structure": "a calculated one from the Alexandria database"}, "values": {"plasma_frequency_eV": 5.84, "rms_fermi_velocity_1e5_m_per_s": 7.66, "resistivity_times_mean_free_path_1e-16_ohm_m2": 11.9, "lowest_plasma_frequency_eV": 5.76, "highest_plasma_frequency_eV": 5.89, "resistivity_times_mean_free_path_along_best_axis_1e-16_ohm_m2": 11.7, "resistivity_times_mean_free_path_along_worst_axis_1e-16_ohm_m2": 12.3}, "ground_state": {"method": "r²SCAN", "program": "dft", "energy_above_hull_meV_per_atom": 14, "magnetic_order": "none"}, "notes_on_the_results": {"notes": ["The plasma frequency is 5.89 eV along b, 5.86 along a and 5.76 along c, with a root mean square of 5.84. On their own k-mesh, these sums have 0.49 states per eV and atom at the Fermi level.", "The resistivity times λ is 11.7 × 10⁻¹⁶ Ω m² along b, 11.7 along a and 12.3 along c, with a harmonic mean of 11.9."]}, "run_times": {"this_property": ["r²SCAN single point with band energies (8 atoms, 250 k-points, bands at 80 k-points): 21 s on 4 vCPUs (AMD EPYC).", "r²SCAN single point with band energies, 9 runs (8 atoms, 250 k-points): from 7 s (bands at 198 k-points) to 23 s (bands at 1,815 k-points) on 16 vCPUs (AMD EPYC), summing to 2.0 min.", "BoltzTraP2, band interpolation and Boltzmann transport, 4 runs (8 atoms, 5 bands): from 6 s (80 irreducible k-points) to 14 s (1,343 irreducible k-points) on 4 vCPUs (AMD EPYC), summing to 36 s.", "BoltzTraP2, band interpolation and Boltzmann transport (8 atoms, 5 bands, 3,630 irreducible k-points): 42 s on 32 vCPUs (AMD EPYC).", "Together these used 59 vCPU-minutes."]}}